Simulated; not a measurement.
{"formula": "CaRh2Zn2B", "space_group": "P4/mmm", "property": "orbital make-up of the electronic states", "method": {"name": "r²SCAN, with Löwdin's projections of the states", "program": "our DFT code", "known_error": "In our tests on 61 crystals, our DFT code and VASP agreed within 0.05 eV on a centre and 1 point on a share nine times in ten, but another choice of orbitals often changes a share by 10 to 60% of itself, and typically moves a centre by 0.1 eV, or by 0.3 for an early metal's d and 0.7 for a metal's p."}, "notes": ["Our DFT code projects the states on free atoms' orbitals, made orthogonal by Löwdin's method, and our own script averages over energy, so counts and shares are approximate.", "A shell's centre is the mean energy of the middle 80% of its filled states, over all its element's atoms, and its marks are the means around their 10% and 90% points. Its count includes its share of the bonds, so a formally empty shell has one too.", "In our tests against measurement (in arXiv:1505.05245 and arXiv:2007.11150), r²SCAN put the d states of Zn and Cd 1.6 to 3.2 eV too high.", "Energies are from the Fermi level, and states are counted down to −12 eV, or −17 for Zn 3d and B 2p. A shell may have gaps between its marks, so its centre is a mean and needn't be a level. Weight in a distant band can pull a mark far out, and the centre too.", "Densities of states are of both spins, and are converged to about 5%, except beside narrow peaks and in dips. Those at the Fermi level are averaged over about 0.1 eV, so beside a steep edge they take in its tail.", "The rest of the states lies in shells that aren't named, such as most elements' outer s, or in no orbital, as between the atoms. Most metals' empty p shells aren't projected on, so their neighbours' counts and shares take in part of that weight.", "The empty d shell of Ca is projected on for the shares, and not for the counts.", "The d shell of Ca is wide enough to take in part of the neighbours' states, so its weight at the Fermi level can be too high."], "values": {"filled_shells": {"Rh 4d": {"electrons_per_atom": 8.5, "centre_eV": -3.1, "lower_mark_eV": -5.9, "upper_mark_eV": -1.5}, "Zn 3d": {"electrons_per_atom": 10.0, "centre_eV": -7.34, "lower_mark_eV": -7.7, "upper_mark_eV": -6.9}, "B 2p": {"electrons_per_atom": 2.5, "centre_eV": -4.01, "lower_mark_eV": -6.5, "upper_mark_eV": -1.1}}, "states_at_the_fermi_level_per_eV_per_atom": 0.35, "mean_states_per_eV_per_atom_in_ranges_from_the_fermi_level": {"−1.5 to 0 eV": 0.34, "−0.3 to 0 eV": 0.3, "0 to 0.3 eV": 0.42, "0 to 1.5 eV": 0.43}, "shares_at_the_fermi_level_percent": {"Rh 4d": 25, "Ca 3d": 23, "B 2p": 13, "Zn 3d": 1, "the rest": 39}, "states_at_the_fermi_level_per_eV_per_atom_of_its_element": {"Ca 3d": 0.48, "Rh 4d": 0.26, "Zn 3d": 0.008, "B 2p": 0.28}}, "structure": {"cell": {"a": 4.112, "c": 5.589}, "sites": [["Ca", "1a", 0, 0, 0], ["Rh", "2e", 0, 0.5, 0.5], ["Zn", "2h", 0.5, 0.5, 0.2217], ["B", "1b", 0, 0, 0.5]], "relaxed_in": "r²SCAN", "starting_structure": "a calculated one from the Alexandria database"}, "ground_state": {"method": "r²SCAN", "program": "our DFT code", "energy_above_hull_meV_per_atom": 39, "magnetic_order": "none"}, "notes_on_the_results": {"notes": ["Within 1.5 eV of the Fermi level the density of states, per eV and atom and averaged over about 0.1 eV, is highest (0.88) at the lower end of that range. Within 1.5 eV of the Fermi level it is lowest (0.21) at −0.70 eV."]}, "run_times": {"this_property": ["Our DFT code, r²SCAN single point with density of states, 2 runs (6 atoms, 567 k-points, 3,072-point k-mesh for the density of states): 27 to 63 s each on 4 vCPUs.", "Of these, the runs added for the analysis of the shells (methods run: r²SCAN) used 4.2 vCPU-minutes.", "Of these, the runs added for the analysis of the Fermi level (methods run: r²SCAN) used 1.8 vCPU-minutes.", "A calculation may also rest on runs that weren't added for it."]}}